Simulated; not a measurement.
{"formula": "CaAg3F6", "space_group": "Cmmm", "property": "altermagnetism and spin splitting", "method": {"name": "r²SCAN", "program": "dft", "known_error": "Its classing of a given order agreed with a second analysis for all 137 antiferromagnets in our tests, so it is as sure as the calculated order and structure."}, "notes": ["These values belong to the calculated collinear order, which may well not be the real one, and another order would have others.", "The remaining notes are on the crystal's structure and ground state.", "r²SCAN can choose the wrong magnetic order, or give one to a crystal that really has none."], "caution": "The crystal's structure or ground state is in some doubt; see the notes after the results.", "values": {"is_altermagnet": false, "largest_spin_moment_within_a_sphere_μB": 0.45}, "structure": {"cell": {"a": 7.28, "b": 11.587, "c": 3.736}, "sites": [["Ag", "2a", 0, 0, 0], ["Ag", "4f", 0.25, 0.25, 0.5], ["Ca", "2b", 0.5, 0, 0], ["F", "4j", 0, 0.3825, 0.5], ["F", "8p", 0.2173, 0.1177, 0]], "relaxed_in": "r²SCAN", "starting_structure": "a calculated one from the Alexandria database"}, "ground_state": {"method": "r²SCAN", "program": "dft", "energy_above_hull_meV_per_atom": 62, "magnetic_order": "antiferromagnetic", "kind_of_order_is_decided_in_this_method": false}, "notes_on_the_results": {"notes": ["In the calculated order, spins are opposed in all of the Ag1–Ag1 pairs at 3.74 Å. An element's sites are numbered as they come in the structure. The real crystal's pattern can be another.", "It isn't an altermagnet, since a translation takes one spin's atoms to the other's, which makes the two spins' bands the same at every k-point. None of the orders that were searched is one.", "The remaining notes are on the crystal's structure and ground state.", "The magnetic order is undecided, since the lowest states are too close to rank with confidence.", "The gap depends on the order: in r²SCAN and on the same k-points, another state, with a net moment of 1.0 μB per formula unit, has a gap that is 0.25 eV narrower.", "Without a U, the gap in r²SCAN of a compound with moments on an open d shell can be several times too narrow."]}}